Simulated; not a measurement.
{"formula": "PdGeTeO6", "space_group": "P-31c", "property": "magnetic ordering temperature, exchange couplings and magnons", "method": {"name": "r²SCAN linear response, with a classical Monte Carlo", "program": "The DFT code and UppASD 6.0.2", "known_error": "On insulators it came within a fifth of the measured ordering temperature for 10 of 16 in our first test, but within a quarter for only 3 of 11 in a second, where it gave 0.5 to 5 times the measured one."}, "notes": ["The spins are turned slightly, with all the electrons free to relax, and the energy is mapped on E = −Σ J e·e over pairs of unit vectors, so a positive J favours parallel spins.", "The magnons are from linear spin-wave theory without anisotropy.", "The response is on a k-mesh of 108 points, with 192 empty bands and a smearing of 0.05 eV.", "The Curie–Weiss temperature is much rougher than an ordering temperature, and can have the wrong sign where couplings compete.", "A coupling's neighbours are the number of such pairs that an atom of its first site has, on average.", "With the same couplings, quantum spins S would have mean-field and Curie–Weiss temperatures (S + 1)/S times as large as these classical ones.", "The values leave out spin–orbit coupling.", "The remaining notes are on the crystal's structure and ground state.", "r²SCAN can choose the wrong magnetic order, or give one to a crystal that really has none."], "caution": "Some of these results are doubtful; see the notes after them.", "values": {"neel_temperature_K": 113, "mean_field_temperature_K": 154, "curie_weiss_temperature_K": -152, "model_keeps_the_order": true, "magnon_bandwidth_meV": 43, "fastest_magnon_speed_km_per_s": 29, "slowest_magnon_speed_km_per_s": 22, "mean_spins_with_what_they_induce_μB": {"Pd": 1.92}, "chief_couplings": [{"pair": "Pd–Pd", "distance_Å": 4.67, "neighbours": 2, "spins": "opposed", "J_meV": 0.22}, {"pair": "Pd–Pd", "distance_Å": 5.04, "neighbours": 6, "spins": "parallel", "J_meV": 0.16}, {"pair": "Pd–Pd", "distance_Å": 6.87, "neighbours": 6, "spins": "opposed", "J_meV": -6.71}, {"pair": "Pd–Pd", "distance_Å": 6.87, "neighbours": 6, "spins": "opposed", "J_meV": 0.06}, {"pair": "Pd–Pd", "distance_Å": 8.74, "neighbours": 6, "spins": "parallel", "J_meV": -0.13}]}, "structure": {"cell": {"a": 5.045, "c": 9.335}, "sites": [["Pd", "2b", 0, 0, 0], ["Ge", "2c", "1/3", "2/3", 0.25], ["Te", "2d", "2/3", "1/3", 0.25], ["O", "12i", 0.0051, 0.3689, 0.1381]], "relaxed_in": "r²SCAN", "starting_structure": "a calculated one from the Alexandria database"}, "ground_state": {"method": "r²SCAN", "program": "dft", "energy_above_hull_meV_per_atom": 30, "magnetic_order": "antiferromagnetic"}, "notes_on_the_results": {"notes": ["In this calculation it is an insulator.", "All of one atom's couplings add up to: Pd +39.7 meV. In such a sum each counts as positive where it favours this order. The model fades them out between 7 and 14 Å, and each sum is of the faded ones, though the chief couplings are given whole. In the model, parallel spins lie 39 meV per spin above this order, with the structure held.", "In the model this order is stable against every small turn, so no spiral, canting or other order lies lower.", "In our tests this response put near neighbours' couplings up to about 4 meV too far in favour of the order that it started from. With couplings as weak as these, that can decide whether the order is stable, and raise its temperature and its magnons' energies and speeds.", "The remaining notes are on the crystal's structure and ground state.", "Without a U, the gap in r²SCAN of a compound with moments on an open d shell can be several times too narrow."]}, "run_times": {"this_property": ["r²SCAN single point (18 atoms, 75 k-points, spin-polarised, light settings): 15 s on 4 vCPUs (AMD EPYC).", "r²SCAN single point with exchange couplings (18 atoms, 108 k-points, spin-polarised): 2.5 min on 16 vCPUs (AMD EPYC).", "UppASD, classical Heisenberg Monte Carlo temperature scan with the model's ground state and spin waves (2 spins and 106 couplings per cell, supercells of some thousands of spins): 28 s on 16 vCPUs (Intel Xeon).", "Together these used 49 vCPU-minutes."]}}